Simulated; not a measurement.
{"formula": "Hf3ZrAs4", "space_group": "P3m1", "property": "electric field gradients and quadrupole couplings", "method": {"name": "r²SCAN", "program": "dft", "known_error": "In our tests on 74 crystals, 83 quadrupole couplings of various elements lay typically 10% from the measured ones, and within 25% four times in five, though small ones can be far off."}, "notes": ["The gradients are for atoms at rest. Vzz is the tensor's principal value of largest size. A coupling is the size of eQVzz/h, for the isotope's tabulated quadrupole moment Q (Stone, IAEA, INDC(NDS)-0833, 2021). A site's number counts its element's sites in the structure's order.", "Spin–orbit coupling is left out, which can move the gradients at and beside Hf. In our tests it moved some heavy elements' by next to nothing, and Bi's in Bi₂Se₃ by over half."], "caution": "Some of these results are doubtful; see the notes after them.", "structure": {"cell": {"a": 3.803, "c": 12.74}, "sites": [["Hf", "1a", 0, 0, 0], ["Hf", "1a", 0, 0, 0.2643], ["Hf", "1b", "1/3", "2/3", 0.498], ["Zr", "1b", "1/3", "2/3", 0.7654], ["As", "1a", 0, 0, 0.629], ["As", "1b", "1/3", "2/3", 0.1326], ["As", "1c", "2/3", "1/3", 0.3811], ["As", "1c", "2/3", "1/3", 0.8849]], "relaxed_in": "r²SCAN", "starting_structure": "a calculated one from the Open Quantum Materials Database"}, "values": {"sites": {"Hf1": {"Vzz_1e21_V_per_m2": -8.19, "asymmetry": 0.0, "isotope": "177Hf", "quadrupole_coupling_size_MHz": 667, "highest_NQR_line_MHz": 143}, "Hf2": {"Vzz_1e21_V_per_m2": -8.51, "asymmetry": 0.0, "isotope": "177Hf", "quadrupole_coupling_size_MHz": 693, "highest_NQR_line_MHz": 149}, "Hf3": {"Vzz_1e21_V_per_m2": -8.09, "asymmetry": 0.0, "isotope": "177Hf", "quadrupole_coupling_size_MHz": 659, "highest_NQR_line_MHz": 141}, "Zr": {"Vzz_1e21_V_per_m2": -3.01, "asymmetry": 0.0, "isotope": "91Zr", "quadrupole_coupling_size_MHz": 12.8, "highest_NQR_line_MHz": 3.84}, "As1": {"Vzz_1e21_V_per_m2": -0.55, "asymmetry": 0.0, "Vzz_axis": "along c", "isotope": "75As", "quadrupole_coupling_size_MHz": 4.12, "highest_NQR_line_MHz": 2.06}, "As2": {"Vzz_1e21_V_per_m2": -0.74, "asymmetry": 0.0, "Vzz_axis": "along c", "isotope": "75As", "quadrupole_coupling_size_MHz": 5.56, "highest_NQR_line_MHz": 2.78}, "As3": {"Vzz_1e21_V_per_m2": 2.33, "asymmetry": 0.0, "Vzz_axis": "along c", "isotope": "75As", "quadrupole_coupling_size_MHz": 17.5, "highest_NQR_line_MHz": 8.77}, "As4": {"Vzz_1e21_V_per_m2": 2.58, "asymmetry": 0.0, "Vzz_axis": "along c", "isotope": "75As", "quadrupole_coupling_size_MHz": 19.4, "highest_NQR_line_MHz": 9.72}}}, "ground_state": {"method": "r²SCAN", "program": "dft", "energy_above_hull_meV_per_atom": 0, "magnetic_order": "none"}, "notes_on_the_results": {"notes": ["By Löwdin's projections, As2's p orbital along the axis of Vzz holds 1.32 electrons, and the two across it 1.28 each on average; As3's p orbital along the axis of Vzz holds 1.28 electrons, and the two across it 1.30 each on average; As4's p orbital along the axis of Vzz holds 1.28 electrons, and the two across it 1.30 each on average. These counts move charge from anions to cations, so they compare only between sites with like neighbours, and to about 0.03 electron. In our tests an imbalance of under 0.2 electron followed the gradient poorly.", "At Hf1, Hf2, Hf3 and Zr, a coarser mesh of k-points may change the gradient by up to a quarter, or by 0.04 × 10²¹ V/m² where it is small."]}, "run_times": {"this_property": ["r²SCAN single point with electric field gradients, 2 runs (8 atoms): 19 s (1,445 k-points) and 45 s (3,388 k-points) on 16 vCPUs (AMD EPYC).", "r²SCAN single point (8 atoms, 676 k-points): 45 s on 4 vCPUs (AMD EPYC).", "Together these used 20 vCPU-minutes."]}}